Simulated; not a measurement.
{"formula": "Ti4TaNb2", "space_group": "P-1", "property": "Bader charges", "method": {"name": "r²SCAN, with Bader's analysis of the density", "program": "our DFT code", "known_error": "In our tests on over 100 crystals, our DFT code's and VASP's mean charges of an element differed by 0.01 e in the median, and by about 0.3 e at most, in perchlorates, where our DFT code's match a calculation with all the electrons."}, "notes": ["A Bader charge is not an oxidation state: in a salt it's usually smaller, and in an alloy it also counts how the atoms share the space.", "Our own script averages the atoms' charges, and gives any maximum of the density on a bond between two like atoms of a non-metal or metalloid to those atoms.", "Electrons between the atoms, as in an electride, count as an atom's unless the density has a maximum there.", "The values leave out spin–orbit coupling."], "values": {"mean_charges_e": {"Ti": 0.57, "Ta": -0.95, "Nb": -0.66}, "mean_basin_volumes_Å3": {"Ti": 14.2, "Ta": 23.6, "Nb": 21.1}}, "structure": {"cell": {"a": 2.864, "b": 7.068, "c": 7.088, "alpha": 118.54, "beta": 94.49, "gamma": 98.36}, "sites": [["Ti", "2i", 0.3346, 0.7119, 0.1488], ["Ti", "2i", 0.3388, 0.5801, 0.7117], ["Ta", "1a", 0, 0, 0], ["Nb", "2i", 0.1069, 0.8587, 0.5676]], "relaxed_in": "r²SCAN", "starting_structure": "a calculated one from the Alexandria database"}, "ground_state": {"method": "r²SCAN", "program": "our DFT code", "energy_above_hull_meV_per_atom": 57, "magnetic_order": "none"}, "run_times": {"this_property": ["Our DFT code, r²SCAN single point with Bader charges (7 atoms, 833 k-points): 20 s on 16 vCPUs (AMD EPYC)."]}}